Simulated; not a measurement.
{"formula": "YbAuZn", "space_group": "Pnma", "property": "Bader charges", "method": {"name": "r²SCAN, with Bader's analysis of the density", "program": "our DFT code", "known_error": "In our tests on over 100 crystals, our DFT code's and VASP's mean charges of an element differed by 0.01 e in the median, and by about 0.3 e at most, in perchlorates, where our DFT code's match a calculation with all the electrons."}, "notes": ["A Bader charge is not an oxidation state: in a salt it's usually smaller, and in an alloy it also counts how the atoms share the space.", "Our own script averages the atoms' charges, and gives any maximum of the density on a bond between two like atoms of a non-metal or metalloid to those atoms.", "Electrons between the atoms, as in an electride, count as an atom's unless the density has a maximum there.", "The values leave out spin–orbit coupling.", "The remaining notes are on the crystal's structure and ground state.", "r²SCAN binds trivalent Yb too weakly, by about 0.6 eV for each Yb atom beyond its usual error, and divalent YbCl₂ by 0.4, in our tests against measurement. It also puts Yb's filled 4f levels too high, which narrows the gap of a compound of divalent Yb or closes it."], "caution": "The crystal's structure or ground state is in some doubt; see the notes after the results.", "values": {"mean_charges_e": {"Yb": 1.42, "Au": -1.43, "Zn": 0.0}, "mean_basin_volumes_Å3": {"Yb": 16.5, "Au": 27.9, "Zn": 16.6}}, "structure": {"cell": {"a": 7.013, "b": 4.476, "c": 7.782}, "sites": [["Yb", "4c", 0.0092, 0.25, 0.2002], ["Au", "4c", 0.2825, 0.25, 0.9028], ["Zn", "4c", 0.1777, 0.25, 0.5769]], "relaxed_in": "r²SCAN", "starting_structure": "a calculated one from the Materials Project"}, "ground_state": {"method": "r²SCAN", "program": "our DFT code", "energy_above_hull_meV_per_atom": 0, "magnetic_order": "none"}, "notes_on_the_results": {"notes": ["The remaining notes are on the crystal's structure and ground state.", "Spin–orbit coupling takes the ground state's density of states at the Fermi level from 0.77 to 1.20 per eV per atom. So large a change may come from a sharp peak, and is then unreliable."]}, "run_times": {"this_property": ["Our DFT code, r²SCAN single point with Bader charges (12 atoms, 400 k-points): 28 s on 16 vCPUs (AMD EPYC)."]}}